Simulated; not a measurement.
{"property": "core-level binding energies and their shifts (XPS)", "surface": "fluorinated monoclinic HfO₂(001), with 7.6 bridging F per nm²", "species": "MoF6 (molybdenum hexafluoride), adsorbed whole. Its Mo is bonded to 1 O of the surface; 3 of its F are each bonded to 1 Hf of the surface.", "structure_from": "r²SCAN+rVV10 in our DFT code relaxed it, after a search with a learned potential. It's the lowest structure found in which the adsorbate stays whole, but the search also met a lower product of a reaction. In that functional it lies at -1.65 eV from the clean slab and the free adsorbate.", "series": ["Core levels after adsorption of compounds of Mo on fluorinated monoclinic HfO₂(001), with 7.6 bridging F per nm², changing the ligands", "Core levels after adsorption of the compounds MF6 on fluorinated monoclinic HfO₂(001), with 7.6 bridging F per nm², changing the central atom M", "Core levels after adsorption of MoF6 on monoclinic HfO₂(001), changing how the surface is ended"], "slab": "The slab was cut from the bulk crystal, with 4 trilayers, of which the lowest is held. Water was split on it, at places that were sought with the learned potential PET-MAD and ranked in r²SCAN+rVV10, and each OH was then replaced by F. Its back has the same ending, which is held too. Here its cell has 22 F, 56 O, 32 Hf and Mo in all, on 1.06 nm², which makes 0.95 of the added species per nm². A form in which half of the F have changed places with O is lower by about 0.01 eV for each F. The clean face is metastable, as a rearranged form of a slab of 104 atoms lies about 0.2 eV lower in r²SCAN+rVV10.", "definition": "A binding energy is the energy that takes one electron out of that atom's core shell, with the other electrons relaxed and the nuclei held, as in the main line of an X-ray photoelectron spectrum (XPS). It counts from the clean face's vacuum level, with the substrate's own lines held where they are on the clean face, as spectra are aligned in practice. A measured spectrum counts from the sample's Fermi level, and so lies several eV lower, so it's the distances between the lines here, the substrate's included, that compare with one. A shift is this line less the other, so that a positive one is a higher binding energy. Its initial-state part is the change in the depth of the shell's Kohn–Sham level without a hole, and its final-state part is the rest, which is negative where the hole is better screened. Satellites, multiplets and vibrations are left out.", "method": "Plane-wave PAW DFT in VASP 6.6.1, in r²SCAN, HSE06 and PBEsol, all on that one structure, with a cutoff of 450 eV, real-space projectors, Gaussian smearing of 0.05 eV, the Γ point, and the Coulomb kernel cut off across the vacuum. The PAW files are F, O, Hf_sv_GW and Mo_sv. Each energy is the difference of two self-consistent total energies, with and without the hole (ΔSCF). The hole is spherical and has no spin, and the rest of the core is frozen. The runs have no spin. The electron leaves the slab. Our own classical correction turns the thin slab, with a hole in every cell, into a thick solid with one hole. It treats the hole as a charge in a layered dielectric (after Komsa and Pasquarello, Phys. Rev. Lett. 110, 095505, 2013), whose permittivity is the slab's own answer to a field in r²SCAN. With a hole the bands' fillings are held, with few or no empty bands, so VASP's warnings of too few bands and of their order are expected. The energy is minimised until a step gains under 3 meV, or for at most 16 steps (twice, if those still gain over 30), in PBEsol from the ground state's orbitals, and then in each other functional from the last one's. That aims at the state which grows out of the ground state, though where the hole pulls an empty level down, electrons can drift into it. Charges are Bader's, from critic2, and count the hole's own. They're only a rough guide to a shift, since a hole makes its atom's basin swell, and the border between two atoms of one element moves easily. So a species' gain of Bader electrons overstates what the hole draws from the slab, most of all where its atom is bonded to the surface. A bond here is a distance within about 0.4 Å of the sum of two covalent radii.", "scale": "", "known_errors": "Our lab check was on OH, water and small molecules on oxides, half of them on TiO₂. r²SCAN missed 14 measured shifts between two lines of one element in one sample by 0.30 eV on average, or 11% of their mean size (HSE06 by 0.31 eV and PBEsol by 0.29 eV), and by 1.1 at most, and had the right sign in 14 of the 14 of 0.2 eV or more. It missed 4 distances between lines of unlike elements by 0.34 eV on average, or 0.16% (HSE06 by 0.26 eV and PBEsol by 0.53 eV), and by 0.5 at most. That met our own marks. It had no case like this one, with such a species on this sort of substrate, so these values' errors may be larger. A transition metal's own line in a compound is less sure: r²SCAN missed 6 measured shifts of Ti, Cr, Fe and Co between gases by 0.45 eV on average, or 18% (HSE06 by 0.30 eV). The scale of Mo and Hf is set in a metallic crystal, and carries over to other materials less well. On such scales r²SCAN's binding energies of gases were off from measurements by -0.1 to +0.1 eV for Sn, -1.2 to -0.3 eV for Ti, -1.1 to -0.3 eV for Cr, +0.3 to +0.4 eV for Fe and +0.2 to +0.9 eV for Co (at most 0.3%), and no other element was tested. A distance between such a line and another element's has that error too, and shifts between like compounds should be surer. On the molecules by which we chose the PAW files, r²SCAN's shifts differed on average from those of all-electron PySCF, whose whole core relaxes, by 0.17 eV for Mo (3%; 4 molecules; 0.04 eV in the final-state part alone), 0.03 eV for F (3%; 8 molecules; 0.01 eV in the final-state part alone), 0.04 eV for Hf (2%; 3 molecules; 0.25 eV in the final-state part alone) and 0.03 eV for O (2%; 8 molecules; 0.05 eV in the final-state part alone). In tests on a few insulators and semiconductors, a line moved by 0.03 eV on average and 0.16 at most with the holes twice as far apart, at the same coverage (21 holes, in PBEsol); by 0.03 eV on average and 0.10 at most with a thicker slab (9 holes, in PBEsol); by 0.01 eV on average and 0.08 at most with a finer k-mesh (15 holes, in PBEsol); by 0.03 eV on average and 0.13 at most with a cutoff of 600 eV and exact projectors (9 holes, in r²SCAN). Between our thin slabs of one compound, the distance of the substrate's own lines from each other varies by up to about 0.4 eV (0.7 in SrTiO₃). No shift of a surface species from a free molecule was checked against measurements, and such a one also has the error of the face's vacuum level. The lines are for this coverage, and include the field of the species in the other cells. In three PBEsol tests outside metals, a quarter of the coverage moved a line by 0.14 to 0.37 eV, or 14 to 27% of the species' change to the vacuum level. A line also depends on its structure: bonds 0.02 Å shorter moved one molecule's Hf 4f by 0.22 eV.", "doubts_on_the_structure": ["It counts as whole, but has 1 Mo–F bond stretched by over 18%, and so has gone part of the way to a reaction."], "substrate": {"about": "Its own lines are of a hole on one atom near the clean slab's middle, which is only 5 Å under its outermost atoms, moved by their initial-state shifts to the mean of that element's atoms there.", "binding_energy_eV": {"Hf 4f7/2": {"r²SCAN": 22.56, "HSE06": 22.59, "PBEsol": 22.15}, "O 1s": {"r²SCAN": 536.44, "HSE06": 536.48, "PBEsol": 536.52}}, "standard_deviation_of_those_atoms'_levels_in_r²SCAN_eV": {"Hf": 0.04, "O": 0.17}, "electronic_permittivity_in_the_slab's_middle_in_r²SCAN": 4.3, "change_of_the_vacuum_level_from_the_clean_face's_in_r²SCAN_eV": 0.17}, "lines": [{"line": "Mo 3d5/2", "atom": "Mo1", "which_is": "Mo in MoF6, bonded to 6 F, and to O of the surface", "atoms_like_it_with_itself": 1, "bond_lengths_ang": {"F": [1.8, 1.8, 1.83, 1.93, 2.11, 2.17], "surface O": [1.84]}, "height_over_the_clean_face's_outermost_heavy_atom_ang": 1.5, "rerun": "So r²SCAN and HSE06 were run again from r²SCAN's own ground state, which stops sooner, with less of that transfer, and those are the values here. Where a transfer is real, the first value may be the better one. PBEsol's correction for the images takes the new dipole too. At first r²SCAN gave 240.79 eV.", "doubt": "Its energy was slow to settle, probably as electrons drifted into a level that the hole pulls down. So every functional's value may include some or all of that transfer, and a measured line may be split, or lie higher. The functionals differ by over 1 eV, which is far more than usual.", "binding_energy_eV": {"r²SCAN": 241.2, "HSE06": 242.34, "PBEsol": 240.43}, "shifts": [{"from": "free MoF6's Mo bonded to 6 F", "eV": {"r²SCAN": -2.47, "HSE06": -2.49, "PBEsol": -2.48}, "initial-state_part_in_r²SCAN_eV": -0.14, "final-state_part_in_r²SCAN_eV": -2.33}], "in_r²SCAN": {"bader_charge_without_and_with_the_hole_e": [3.11, 2.79], "species'_gain_of_bader_electrons_with_the_hole": 0.68, "correction_for_the_hole's_images_already_included_eV": 3.07}}, {"line": "F 1s", "atom": "F2", "which_is": "F in MoF6, bonded to Mo, and to Hf of the surface", "atoms_like_it_with_itself": 3, "bond_lengths_ang": {"Mo": [2.17], "surface Hf": [2.15]}, "height_over_the_clean_face's_outermost_heavy_atom_ang": 1.1, "binding_energy_eV": {"r²SCAN": 691.06, "HSE06": 691.12, "PBEsol": 691.0}, "shifts": [{"from": "free MoF6's F bonded to Mo", "eV": {"r²SCAN": -2.08, "HSE06": -2.09, "PBEsol": -2.1}, "initial-state_part_in_r²SCAN_eV": -0.99, "final-state_part_in_r²SCAN_eV": -1.09}], "in_r²SCAN": {"bader_charge_without_and_with_the_hole_e": [-0.68, 0.0], "species'_gain_of_bader_electrons_with_the_hole": 0.2, "range_of_the_like_atoms'_initial-state_shifts_from_this_one_eV": [-0.22, 0.28], "correction_for_the_hole's_images_already_included_eV": 3.22}}, {"line": "F 1s", "atom": "F3", "which_is": "F in MoF6, bonded to Mo", "atoms_like_it_with_itself": 1, "bond_lengths_ang": {"Mo": [1.83]}, "height_over_the_clean_face's_outermost_heavy_atom_ang": 2.9, "doubt": "Its energy was slow to settle, probably as electrons drifted into a level that the hole pulls down. So every functional's value may include some or all of that transfer, and a measured line may be split, or lie higher. ", "binding_energy_eV": {"r²SCAN": 691.04, "HSE06": 691.17, "PBEsol": 691.01}, "shifts": [{"from": "free MoF6's F bonded to Mo", "eV": {"r²SCAN": -2.1, "HSE06": -2.04, "PBEsol": -2.09}, "initial-state_part_in_r²SCAN_eV": -0.52, "final-state_part_in_r²SCAN_eV": -1.58}], "in_r²SCAN": {"bader_charge_without_and_with_the_hole_e": [-0.51, 0.07], "species'_gain_of_bader_electrons_with_the_hole": 0.37, "correction_for_the_hole's_images_already_included_eV": 3.38}}, {"line": "F 1s", "atom": "F4", "which_is": "F in MoF6, bonded to Mo", "atoms_like_it_with_itself": 2, "bond_lengths_ang": {"Mo": [1.8]}, "height_over_the_clean_face's_outermost_heavy_atom_ang": 2.4, "doubt": "Its energy was slow to settle, probably as electrons drifted into a level that the hole pulls down. So every functional's value may include some or all of that transfer, and a measured line may be split, or lie higher. ", "binding_energy_eV": {"r²SCAN": 691.92, "HSE06": 692.07, "PBEsol": 691.84}, "shifts": [{"from": "free MoF6's F bonded to Mo", "eV": {"r²SCAN": -1.22, "HSE06": -1.14, "PBEsol": -1.26}, "initial-state_part_in_r²SCAN_eV": 0.38, "final-state_part_in_r²SCAN_eV": -1.6}], "in_r²SCAN": {"bader_charge_without_and_with_the_hole_e": [-0.49, 0.07], "species'_gain_of_bader_electrons_with_the_hole": 0.34, "correction_for_the_hole's_images_already_included_eV": 3.34}}, {"line": "Hf 4f7/2", "atom": "Hf5", "which_is": "surface Hf bonded to 5 O and 2 F, and to F of the species", "atoms_like_it_with_itself": 1, "bond_lengths_ang": {"O": [2.02, 2.09, 2.14, 2.2, 2.26], "F": [2.06, 2.13], "species F": [2.43]}, "height_over_the_clean_face's_outermost_heavy_atom_ang": -1.5, "binding_energy_eV": {"r²SCAN": 23.26, "HSE06": 23.33, "PBEsol": 22.77}, "shifts": [{"from": "the substrate's own line", "eV": {"r²SCAN": 0.69, "HSE06": 0.74, "PBEsol": 0.63}, "initial-state_part_in_r²SCAN_eV": 0.5, "final-state_part_in_r²SCAN_eV": 0.19}], "in_r²SCAN": {"bader_charge_without_and_with_the_hole_e": [2.71, 2.89], "correction_for_the_hole's_images_already_included_eV": 2.9}}, {"line": "O 1s", "atom": "O6", "which_is": "surface O bonded to 2 Hf, and to Mo of the species", "atoms_like_it_with_itself": 1, "bond_lengths_ang": {"Hf": [2.13, 2.14], "species Mo": [1.84]}, "height_over_the_clean_face's_outermost_heavy_atom_ang": -0.3, "binding_energy_eV": {"r²SCAN": 537.91, "HSE06": 538.08, "PBEsol": 537.91}, "shifts": [{"from": "the substrate's own line", "eV": {"r²SCAN": 1.47, "HSE06": 1.6, "PBEsol": 1.39}, "initial-state_part_in_r²SCAN_eV": 1.41, "final-state_part_in_r²SCAN_eV": 0.06}], "in_r²SCAN": {"bader_charge_without_and_with_the_hole_e": [-1.07, -0.71], "correction_for_the_hole's_images_already_included_eV": 3.15}}, {"line": "Hf 4f7/2", "atom": "Hf7", "which_is": "surface Hf bonded to 4 O and 2 F, and to F of the species", "atoms_like_it_with_itself": 1, "bond_lengths_ang": {"O": [1.93, 2.06, 2.18, 2.37], "F": [2.08, 2.16], "species F": [2.15]}, "height_over_the_clean_face's_outermost_heavy_atom_ang": -0.9, "binding_energy_eV": {"r²SCAN": 22.84, "HSE06": 22.9, "PBEsol": 22.42}, "shifts": [{"from": "the substrate's own line", "eV": {"r²SCAN": 0.28, "HSE06": 0.31, "PBEsol": 0.27}, "initial-state_part_in_r²SCAN_eV": -0.04, "final-state_part_in_r²SCAN_eV": 0.32}], "in_r²SCAN": {"bader_charge_without_and_with_the_hole_e": [2.7, 2.89], "correction_for_the_hole's_images_already_included_eV": 2.93}}, {"line": "Hf 4f7/2", "atom": "Hf8", "which_is": "surface Hf bonded to 4 O and 2 F, and to F of the species", "atoms_like_it_with_itself": 1, "bond_lengths_ang": {"O": [2.02, 2.08, 2.13, 2.25], "F": [2.05, 2.12], "species F": [2.15]}, "height_over_the_clean_face's_outermost_heavy_atom_ang": -1.0, "binding_energy_eV": {"r²SCAN": 23.49, "HSE06": 23.58, "PBEsol": 23.01}, "shifts": [{"from": "the substrate's own line", "eV": {"r²SCAN": 0.92, "HSE06": 0.99, "PBEsol": 0.87}, "initial-state_part_in_r²SCAN_eV": 0.66, "final-state_part_in_r²SCAN_eV": 0.26}], "in_r²SCAN": {"bader_charge_without_and_with_the_hole_e": [2.73, 2.9], "correction_for_the_hole's_images_already_included_eV": 2.94}}], "agreement_of_the_functionals": {"shifts_whose_sign_they_agree_on": 8, "shifts_whose_sign_they_disagree_on": 0, "their_mean_span": "0.09 eV, or 6% of the shifts' mean size"}, "clean_face's_top_atoms'_binding_energies_in_r²SCAN_eV": ["F bonded to 2 Hf, 0.0 Å deep: 690.91", "Hf bonded to 4 O and 2 F, 1.1 Å deep: 22.73", "O bonded to 2 Hf, 0.2 Å deep: 535.68", "Hf bonded to 5 O and 2 F, 1.4 Å deep: 22.87", "O bonded to 3 Hf, 1.7 Å deep: 536.38", "O bonded to 4 Hf, 2.5 Å deep: 536.84", "F bonded to 2 Hf, 0.6 Å deep: 691.46"], "structure": {"about": "In Å, with z along the outward normal. The atoms with lines are numbered, and the rest of the species and the slab's nearest atoms follow.", "cell_ang": [[10.179, 0.0, 0.0], [0.0, 10.368, 0.0], [0.0, 0.0, 24.0]], "atoms": ["Mo1 0.00 0.00 0.00", "F2 2.03 -0.62 -0.45", "F3 -1.14 0.36 1.39", "F4 1.11 1.15 0.85", "Hf5 -0.20 1.62 -3.01", "O6 0.26 -0.09 -1.82", "Hf7 -3.05 -0.96 -2.46", "Hf8 2.03 -1.04 -2.55", "F -1.88 -0.66 -0.68", "F 0.04 -1.69 0.64", "F -0.89 1.57 -0.69", "O -4.46 0.12 -1.72", "O -1.87 0.51 -3.29", "O 3.25 0.44 -3.19", "F 3.68 -2.20 -2.18", "F -1.32 3.23 -2.37", "O 1.50 -2.45 -3.98", "F -4.06 -2.50 -1.48", "O -0.93 2.30 -4.85", "F 1.03 -2.63 -1.57", "F 1.23 2.45 -1.67", "F -1.35 -2.30 -2.38", "O -3.62 -2.44 -3.95", "O 1.38 2.73 -4.07", "O 0.94 0.07 -4.18", "O -4.16 0.08 -4.27", "Hf -5.15 1.50 -2.91", "Hf -2.59 1.14 -5.21", "F -3.94 2.67 -1.58", "Hf 2.05 4.15 -2.71", "Hf -5.12 -3.65 -2.91", "Hf 0.32 3.73 -5.69", "Hf -0.02 -3.77 -2.98", "Hf 2.53 1.16 -5.17", "Hf 0.33 -1.46 -5.61"]}, "run_times": ["the ground state of a slab in VASP, in PBEsol and then r²SCAN and then HSE06, with its answer to a field (111 atoms): 2,220 s on 16 vCPUs (AMD EPYC).", "a core hole of a slab in VASP, in PBEsol and then r²SCAN and then HSE06, 8 runs (111 atoms): 1,311 to 2,251 s each on 16 vCPUs (AMD EPYC, Intel Xeon).", "a core hole of a slab in VASP, in r²SCAN and then HSE06 (111 atoms): 1,781 s on 16 vCPUs (Intel Xeon)."]}